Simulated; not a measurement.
{"formula": "SrCuTeO5", "space_group": "C2/c", "property": "magnetic ordering temperature, exchange couplings and magnons", "method": {"name": "r²SCAN+U (U = 3 eV on Cu) fit to collinear orders' energies, with a classical Monte Carlo", "program": "The DFT code and UppASD 6.0.2", "known_error": "Our tests had too few crystals with such spins to give its error."}, "notes": ["The couplings are from the energies of collinear orders, with the relaxed crystal held. 19 runs were made, in cells of up to 32 atoms. The k-meshes have 24 to 45 points.", "The magnons are from linear spin-wave theory without anisotropy.", "Without a U, this fit gave KCuF₃ five times its measured temperature, so with spins on Cu its temperatures may be far too high.", "The Curie–Weiss temperature is much rougher than an ordering temperature, and can have the wrong sign where couplings compete.", "A coupling's neighbours are the number of such pairs that an atom of its first site has, on average.", "With the same couplings, quantum spins S would have mean-field and Curie–Weiss temperatures (S + 1)/S times as large as these classical ones.", "With a U the couplings and magnons may still be too strong. Classical spins order too low, which can hide that in the temperature.", "The values leave out spin–orbit coupling.", "The remaining notes are on the crystal's structure and ground state.", "In our tests on ten oxides and oxychlorides of divalent Cu, the gap in r²SCAN with a U missed measured ones by 0.4 eV on average, and was from 1.0 too narrow to 0.4 too wide.", "r²SCAN+U can choose the wrong magnetic order, or give one to a crystal that really has none."], "structure": {"cell": {"a": 6.334, "b": 9.511, "c": 7.351, "beta": 109.06}, "sites": [["Sr", "4e", 0, 0.3338, 0.25], ["Cu", "4e", 0, 0.6806, 0.25], ["Te", "4a", 0, 0, 0], ["O", "4e", 0, 0.069, 0.25], ["O", "8f", 0.0781, 0.1901, 0.5814], ["O", "8f", 0.1891, 0.4557, 0.9382]], "relaxed_in": "r²SCAN+U (U = 3 eV on Cu)", "starting_structure": "a calculated one from the Alexandria database"}, "values": {"neel_temperature_K": 9.6, "mean_field_temperature_K": 14, "curie_weiss_temperature_K": -15, "model_keeps_the_order": true, "magnon_bandwidth_meV": 9.4, "fastest_magnon_speed_km_per_s": 5.4, "slowest_magnon_speed_km_per_s": 1.5, "mean_spins_with_what_they_induce_μB": {"Cu": 1.0}, "chief_couplings": [{"pair": "Cu–Cu", "distance_Å": 4.2, "neighbours": 2, "spins": "parallel", "J_meV": 0.28}, {"pair": "Cu–Cu", "distance_Å": 5.03, "neighbours": 2, "spins": "opposed", "J_meV": 0.03}, {"pair": "Cu–Cu", "distance_Å": 5.71, "neighbours": 4, "spins": "opposed", "J_meV": -0.81}, {"pair": "Cu–Cu", "distance_Å": 5.73, "neighbours": 2, "spins": "parallel", "J_meV": -0.24}, {"pair": "Cu–Cu", "distance_Å": 6.33, "neighbours": 2, "spins": "parallel", "J_meV": -0.05}, {"pair": "Cu–Cu", "distance_Å": 7.09, "neighbours": 2, "spins": "opposed", "J_meV": -0.09}, {"pair": "Cu–Cu", "distance_Å": 7.35, "neighbours": 2, "spins": "parallel", "J_meV": -0.01}, {"pair": "Cu–Cu", "distance_Å": 7.98, "neighbours": 2, "spins": "parallel", "J_meV": -0.03}, {"pair": "Cu–Cu", "distance_Å": 8.45, "neighbours": 4, "spins": "opposed", "J_meV": -0.11}]}, "ground_state": {"method": "r²SCAN+U", "program": "dft", "energy_above_hull_meV_per_atom": 44, "magnetic_order": "antiferromagnetic"}, "notes_on_the_results": {"notes": ["They are fitted to E = −Σ J e·e over pairs of unit vectors, so a positive J favours parallel spins. There are 9 couplings, out to 8.5 Å, which take in those of longer bonds. The fit has no separate term for one bond within that reach, at 7.10 Å, so its coupling is either missing or taken in by others. The fit misses the energies by 0.01 meV per spin, where those energies span 3.8 meV per spin.", "All of one atom's couplings add up to: Cu +3.70 meV. In such a sum each counts as positive where it favours this order. In the model, parallel spins lie 3.8 meV per spin above this order, with the structure held.", "In the model this order is stable against every small turn, so no spiral, canting or other order lies lower."]}, "run_times": {"this_property": ["r²SCAN+U single point, 17 runs (32 atoms, 24 k-points, spin-polarised): 10 to 32 s each on 16 vCPUs (AMD EPYC), summing to 4.8 min.", "r²SCAN+U single point, 2 runs (16 atoms, 45 k-points, spin-polarised): 23 to 35 s each on 4 vCPUs (AMD EPYC).", "UppASD, classical Heisenberg Monte Carlo temperature scan with the model's ground state and spin waves (4 spins and 44 couplings per cell, supercells of some thousands of spins): 21 s on 16 vCPUs (AMD EPYC).", "Together these used 86 vCPU-minutes."]}}